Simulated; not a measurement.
{"formula": "Sr2In7Ga", "space_group": "P-4m2", "property": "optical response and colour of a metal", "method": {"name": "r²SCAN", "program": "dft", "known_error": "In our tests on 21 metals, its reflectance near 633 nm missed the measured one by 4 percentage points in the median, but by 19 to 28 in copper, TiN and AuAl₂, and in an earlier test by 38 in VN."}, "notes": ["The spectrum is that of independent particles, without local fields or spin–orbit coupling. The free electrons' damping isn't calculated, but taken as 0.1 eV. The transitions between bands are smeared by 0.1 eV, and their lifetimes, which would smooth peaks and dips, are left out.", "A reflectance is a flat surface's at normal incidence, and the colour is that of its mirror reflection in daylight. They and ε are means over polarisations. The film is free-standing and has that mean ε, and the sunlight is AM1.5G. The sphere is far smaller than the wavelength, and a value for a range is a mean over photon energy. The dip is the lowest clear local minimum from 390 to 750 nm, and its place is only rough.", "The lowest plasmon is taken as the first energy at which ε₁ rises through zero with an ε₂ under 2, or under 5 if that zero is sharp. The strongest peak of energy loss can lie far higher. Over 8 eV ε₁ often grazes zero, so the plasmon can be many eV wide, and another zero could have counted. Its energy hasn't been tested against measurement."], "values": {"unscreened_plasma_energy_of_free_electrons_eV": 3.78, "least_unscreened_plasma_energy_over_polarisations_eV": 2.29, "polarisation_of_plasmon_and_onset": "across c", "lowest_plasmon_eV": 11.04, "interband_onset_eV": null, "reflectance_percent": {"450 nm": 69, "550 nm": 58, "633 nm": 58, "650 nm": 58}, "permittivity_at_633_nm": {"ε1": -0.12, "ε2": 26}, "dip_in_reflectance": {"wavelength_nm": 570, "reflectance_percent": 58}, "interband_ε2": {"0.5 eV": 64, "0.75 eV": 27, "1 eV": 20, "1.25 eV": 26, "1.5 eV": 29, "2 eV": 26, "3 eV": 15, "5 eV": 3.6}, "plasmonic_quality_−ε1/ε2_at_633_nm": 0.0, "colour_CIELAB": {"L*": 81, "a*": 2, "b*": -8, "C*": 8}, "sunlight_absorbed_by_an_opaque_piece_percent": 36, "daylight_through_a_10_nm_film_percent": 16, "width_of_hyperbolic_range_eV": 0.26, "absorption_of_a_small_sphere_in_water_um2_per_um3": {"400 to 700 nm": 10, "700 to 1350 nm": 4.7}, "mean_interband_ε2_from_800_to_2500_nm": 28}, "structure": {"cell": {"a": 4.863, "c": 11.99}, "sites": [["Sr", "2g", 0, 0.5, 0.2581], ["In", "1a", 0, 0, 0], ["In", "1b", 0.5, 0.5, 0], ["In", "1c", 0.5, 0.5, 0.5], ["In", "2g", 0, 0.5, 0.6281], ["In", "2g", 0, 0.5, 0.8607], ["Ga", "1d", 0, 0, 0.5]], "relaxed_in": "r²SCAN", "starting_structure": "a calculated one from the Alexandria database"}, "ground_state": {"method": "r²SCAN", "program": "dft", "energy_above_hull_meV_per_atom": 21, "magnetic_order": "none"}, "notes_on_the_results": {"notes": ["The free electrons' plasma energy is 3.78 eV (4.3 across c and 2.3 along c). The plasmon is given for light polarised across c, where the crystal conducts best. With the transitions between bands, the lowest plasmon lies at 11.04 eV, where that polarisation's ε₁ rises through zero and ε₂, with the free electrons' part, is 0.16.", "Up to 8 eV, the mean ε₂ of the transitions between bands has a local peak of 29 at 1.5 eV. For light polarised across c, the ε₂ of the transitions between bands is already over 1 at 0.3 eV, the lowest energy that is looked at, so no onset is given. A clear window, in which it stays under 1 just above the plasmon, is looked for only where the plasmon lies under 5 eV.", "At 633 nm, by axis, ε is −1.8 + 23i across c and 3.2 + 34i along c. Depending on the polarisation, it reflects 57% across c and 60% along c, a contrast of 3 points.", "The absorption of a small sphere of it in water has no strong, clear peak between 0.5 and 5 eV, but rises to 115 μm² per μm³ by 5 eV. The sphere's plasmon needs ε₁ near −3.5 and a small ε₂.", "From 0.76 eV to 1.02 eV the crystal is hyperbolic: ε₁ is negative for one polarisation and positive for another, and in both larger in size than ε₂. The loss matters least at 0.82 eV, where ε is −43 + 32i across c and 21 + 15i along c. Its lower end is set by the positive ε₁, and just beyond it ε is 16 + 17i along c. Its upper end is set by the negative ε₁, and just beyond it ε is −23 + 23i across c."]}, "run_times": {"this_property": ["r²SCAN single point with independent-particle optics (10 atoms, 256 k-points, 128-point k-mesh for the optics, 151 bands, k·p interpolation between the k-points): 2.5 min on 4 vCPUs (AMD EPYC)."]}}